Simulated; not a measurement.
{"step": "Mo(CH2CHCHCH2)2* + O* → Mo(CH2CHCHCH2)(CH2CHCCH2)* + OH*", "face": "Mo(110)", "about": "Part of a network of reactions for the thermal atomic layer deposition of Mo on itself. The slab was cut from the crystal at rev-vdW-DF2's lattice (a = 3.149 Å), and is 6.7 Å thick, with its lowest 50% of atoms held. In rev-vdW-DF2's tests of this slab with Cl, CO and an adatom, a finer k-mesh than the energies' moved an energy of adsorption by up to 0.03 eV (1.5%), a wider cell (where the site was the same) by 0.02 eV (0.8%), and more held layers by 0.02 eV (0.9%), where the percentages are of those energies' mean size. ", "method": "Plane-wave PAW DFT in our DFT code. rev-vdW-DF2 made the structures and vibrations, from starts that learned potentials proposed, and r²SCAN+rVV10, optB88-vdW and RPBE are single points on those structures. optB88-vdW is close kin to rev-vdW-DF2, so their agreement shows little, and RPBE has no dispersion, so it binds large fragments too weakly. A star marks what is adsorbed. Each fragment is alone in its cell on a clean face, where a film that grows is crowded and rough. Energies are electronic, with no zero-point energy unless they say so. The slab is Mo100, with its lowest 50 atoms held, in a cell of 1.75 nm² by 25 Å, with a dipole correction. Its k-mesh is 2×2 shifted for structures and 3×3 for energies, which are extrapolated from a Gaussian smearing of 0.2 eV. Each energy had a search for lower electronic states. rev-vdW-DF2's also tested for a magnet, and the other methods have spin only where it found one. Wavenumbers are with the slab held still, so by the reduced mass the stretch of a bond to one of its atoms is too low, by up to about half where that atom is much the lighter. Reactants and products are each at their lowest found, and apart, from runs that aren't among those timed here. Atoms count as bonded within 1.22 times the sum of their covalent radii plus 0.1 Å, and hollows of different stacking aren't told apart.", "search": "The learned potential PET-MAD began 18 scans and 40 guesses with the bonds half made, and refined the lowest, which it also tried at 24 other places. Another learned potential climbed from 32 copies of the lowest tops. DFT tried 3 of the lowest paths, and a lower one may exist. Moves between sites and conformers are taken to be faster than the step. One calculator jumped between all these structures, which is the likely cause of any warning on its trajectory's energy.", "known_errors": ["Against 15 barriers of small molecules on Ru, Rh, Ir and NiAl, derived from measurements (three are those of functionals that match molecular beams, one of them RPBE), the mean absolute error was 0.41 eV (46% of the mean size) in rev-vdW-DF2, 0.50 (55%) in r²SCAN+rVV10, 0.35 (39%) in optB88-vdW and 0.16 (18%) in RPBE. On average rev-vdW-DF2 put the 7 from the gas 0.56 eV (77%) too low, the 5 splittings on the surface 0.29 eV (31%) too low and the 3 recombinations 0.28 eV (22%) too high. In rev-vdW-DF2, 29 differences between them of over 0.2 eV (0.87 on average) were 58% off, and 86% had the right sign. So rev-vdW-DF2 missed our pass mark (0.2 eV and 25%, with differences under 50% off and 85% right in sign). RPBE met it. Trends between faces are barely tested. No measured case had a halogen, a precursor or a large ligand, or was on Mo or a silicide.", "In all 26 whole reactions that were checked against tabulated enthalpies (of metal halides, carbonyls and RuO₄), all four methods put the way from the gaseous precursor to the film too far uphill, by a mean 1.6 to 1.9 eV a molecule (47% to 57% of the mean size). Their spread doesn't show this error, and how it's shared among the steps is unknown.", "A random 162 steps were searched again on PET-MAD alone, about three times as hard and from another seed. In rev-vdW-DF2 its top was over 0.1 eV lower (about 14% of a typical barrier) in 24, and that much higher in 11. Only 10 of the lower ones were converged saddles that lead to the products, and those were at most 0.5 eV lower.", "As a test of the program alone, VASP made r²SCAN+rVV10 single points on the same structures for 1099 steps of smaller fragments without spin. Its barriers differed from our DFT code's by a mean 0.004 eV (0.6% of their mean size), and by at most 0.03."], "outcome": "The top is a saddle that was converged on DFT's forces, with a negative curvature along its mode. DFT relaxations from its two sides gave the structures before and after it. Those could stop at 0.05 eV/Å, so either may be a shelf and no true minimum.", "top_above_the_reactants_eV": {"rev-vdW-DF2": 1.69, "r²SCAN+rVV10": 1.81, "optB88-vdW": 1.69, "RPBE": 1.53, "range": "0.28 eV, 17% of their mean size (0.12 eV without RPBE)"}, "reaction_energy_eV": {"rev-vdW-DF2": 0.79, "r²SCAN+rVV10": 0.76, "optB88-vdW": 0.84, "RPBE": 0.88, "range": "0.12 eV, 15% of their mean size (0.08 eV without RPBE)", "signs": "agree"}, "rates": {"about": "By transition-state theory, at kT/h over the highest in free energy of the top and the two sides, with no tunnelling, diffusion or count of equivalent paths. Where two fragments meet, a constant is per site, and is to be multiplied by both coverages. The adsorbate's atoms vibrate harmonically on a rigid slab, with imaginary modes and those under 50 cm⁻¹ raised to that, which understates the entropy of what is loosely bound.", "°C": [200, 300, 400], "forward": {"rev-vdW-DF2_zero_point_change_to_the_top_eV": -0.06, "rev-vdW-DF2_prefactor_over_the_top_at_300_°C_per_s": "1.4e+13", "log10_rate_constant_per_s": {"rev-vdW-DF2": [-4.4, -1.3, 0.9], "r²SCAN+rVV10": [-5.7, -2.3, 0.0], "optB88-vdW": [-4.4, -1.3, 0.9], "RPBE": [-2.6, 0.2, 2.2], "range": [3.1, 2.5, 2.2], "range_without_RPBE": [1.3, 1.0, 0.9]}}, "backward": {"rev-vdW-DF2_zero_point_change_to_the_top_eV": -0.07, "rev-vdW-DF2_prefactor_over_the_top_at_300_°C_per_s": "1.7e+13", "log10_rate_constant_per_s": {"rev-vdW-DF2": [4.4, 6.0, 7.1], "r²SCAN+rVV10": [2.7, 4.6, 5.9], "optB88-vdW": [4.8, 6.3, 7.4], "RPBE": [7.0, 8.1, 8.9], "range": [4.3, 3.5, 3.0], "range_without_RPBE": [2.1, 1.7, 1.5]}}}, "in_rev-vdW-DF2": {"apart": {"Mo(CH2CHCHCH2)2*": "Mo to 4 Mo; C to 1 Mo (×4); C to 3 Mo (×2); C to 2 Mo (×2); H to 1 Mo (×2)", "O*": "O to 3 Mo", "Mo(CH2CHCHCH2)(CH2CHCCH2)*": "Mo to 4 Mo; C to 1 Mo (×3); C to 2 Mo (×3); C to 3 Mo (×2); H to 1 Mo", "OH*": "O to 3 Mo"}, "along_the_path": {"before": {"eV_against_the_top_on_the_structures_mesh": -1.29, "parting_C15–H16_Å": 1.13, "forming_H16–O22_Å": 2.44, "bonded": "Mo to 4 Mo; C to 3 Mo; H to 1 Mo (×2); C to 1 Mo (×3); C to 2 Mo (×2); O to 3 Mo"}, "top": {"eV_against_the_top_on_the_structures_mesh": 0.0, "parting_C15–H16_Å": 1.53, "forming_H16–O22_Å": 1.22, "bonded": "Mo to 4 Mo; C to 3 Mo (×2); H to 1 Mo (×2); C to 1 Mo (×3); C to 2 Mo; O to 3 Mo"}, "after": {"eV_against_the_top_on_the_structures_mesh": -0.49, "parting_C15–H16_Å": 2.88, "forming_H16–O22_Å": 0.97, "bonded": "Mo to 4 Mo; C to 3 Mo (×2); H to 1 Mo (×2); C to 1 Mo (×3); C to 2 Mo; O to 3 Mo"}}, "at_the_top": {"bonds_to_the_slab_Å": {"Mo1–Mo(s)": [2.39, 2.62, 2.82, 2.94], "C2–Mo(s)": [2.25, 2.48, 2.52], "H4–Mo(s)": [2.17], "C5–Mo(s)": [2.47], "C12–Mo(s)": [2.24], "C15–Mo(s)": [2.27, 2.49, 2.61], "H16–Mo(s)": [1.99], "C17–Mo(s)": [2.18], "C19–Mo(s)": [2.31, 2.41], "O22–Mo(s)": [2.08, 2.13, 2.23]}, "own_bonds_Å": {"Mo1–C5": 2.52, "C2–C5": 1.49, "Mo1–C7": 2.34, "C5–C7": 1.43, "Mo1–C9": 2.31, "C7–C9": 1.41, "C12–C15": 1.46, "Mo1–C17": 2.51, "C15–C17": 1.47, "Mo1–H18": 2.15, "C17–C19": 1.48, "H16–O22": 1.22}, "bader_charge_e": -2.38, "bader_charges_e": {"Mo1": 0.46, "C2": -0.41, "C5": -0.2, "C7": -0.11, "C9": -0.22, "C12": -0.26, "C15": -0.48, "C17": -0.28, "C19": -0.34, "O22": -1.11}, "work_function_eV": {"clean": 4.84, "with_it": 4.21}, "d_band_centre_of_the_bonded_atoms_when_clean_eV": -0.2, "largest_move_of_a_slab_atom_Å": 0.16, "wavenumbers_cm-1": "1402i 60 120 127 153 166 178 197 223 248 269 299 313 328 342 356 371 400 408 440 443 496 511 511 542 564 641 660 684 779 807 813 828 886 891 924 990 1014 1016 1058 1064 1107 1108 1125 1148 1197 1204 1248 1258 1278 1329 1398 1407 1450 1475 2560 2590 2630 2668 2973 2997 3003 3013 3026 3041 3108", "structure_Å": "Mo1 0.00 0.00 1.95; C2 3.17 -1.93 1.83; H3 3.13 -3.02 2.15; H4 4.22 -1.58 2.10; C5 2.17 -1.11 2.56; H6 2.58 -0.18 2.99; C7 1.03 -1.68 3.21; H8 0.76 -2.70 2.94; C9 0.19 -0.93 4.06; H10 0.60 -0.07 4.61; H11 -0.67 -1.41 4.51; C12 -3.53 -0.82 2.31; H13 -2.73 -1.26 2.93; H14 -4.52 -1.13 2.63; C15 -3.36 0.56 1.87; H16 -4.87 0.76 1.89; C17 -2.14 1.28 2.24; H18 -1.58 0.84 3.14; C19 -1.98 2.73 2.01; H20 -2.92 3.32 2.17; H21 -1.13 3.17 2.55; O22 -5.95 0.49 1.40; Mo(s) -0.72 -1.23 0.04; Mo(s) -1.61 1.43 0.13; Mo(s) 2.00 -1.12 0.10; Mo(s) 1.10 1.43 0.04; Mo(s) 2.92 -3.69 0.04; Mo(s) 4.70 -1.20 0.02; Mo(s) -3.37 -1.21 0.11; Mo(s) -4.43 1.43 0.07; Mo(s) -2.62 3.96 0.04; Mo(s) -6.19 -1.16 0.07; Mo(s) -7.18 1.47 0.03"}}, "notes": ["Whatever has over nine atoms other than H is in a wider cell than the rest. Each energy is taken against its own cell's clean slab."], "run_times": ["a search for a fragment's poses with the learned potential PET-MAD (121 atoms): 1,017 s on 16 vCPUs (AMD EPYC).", "a search for a step's saddles with the learned potential PET-MAD (122 atoms): 1,504 s on 16 vCPUs (AMD EPYC).", "rev-vdW-DF2 search for a saddle and its ends in our DFT code, with the learned potential PET-MAD choosing the steps (122 atoms): 1,894 s on 16 vCPUs (AMD EPYC).", "rev-vdW-DF2 relaxation of a slab in our DFT code (100 atoms): 112 s on 16 vCPUs (AMD EPYC).", "rev-vdW-DF2 single point on a slab in our DFT code, with a search for lower electronic states, 2 runs (100 atoms): 64 to 610 s each on 16 vCPUs (AMD EPYC).", "r²SCAN+rVV10 single point on a slab in our DFT code, with a search for lower electronic states, 2 runs (100 to 122 atoms): 253 to 456 s each on 16 vCPUs (AMD EPYC, Intel Xeon).", "optB88-vdW single point on a slab in our DFT code, with a search for lower electronic states, 2 runs (100 to 122 atoms): 78 to 144 s each on 16 vCPUs (AMD EPYC).", "RPBE single point on a slab in our DFT code, with a search for lower electronic states, 2 runs (100 to 122 atoms): 63 to 297 s each on 16 vCPUs (AMD EPYC, Intel Xeon).", "searches for saddles and their ends with a learned potential, and not DFT (122 atoms): 18 s on one shared H100.", "a run of our DFT code that needed more memory (122 atoms): 568 s on 16 vCPUs (AMD EPYC).", "rev-vdW-DF2 single point on a slab in our DFT code, with a search for lower electronic states (122 atoms): 350 s on 32 vCPUs (AMD EPYC).", "rev-vdW-DF2 force constants of an adsorbate by finite differences in our DFT code, 4 runs (122 atoms): 1,045 to 6,318 s each on 16 vCPUs (AMD EPYC, Intel Xeon)."]}